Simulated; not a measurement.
{"formula": "AcH2I", "space_group": "P-3m1", "property": "refractive index and optical absorption", "method": {"name": "r²SCAN+rVV10 by independent particles, moved to HSE06's gap, without excitons, local fields, phonons or spin–orbit coupling", "program": "dft", "known_error": "In our tests on 54 crystals with direct gaps over 1.2 eV, it missed the refractive index measured below the gap by 3% on average, while Abbe numbers were about a quarter too high, and absorption near the edge was often only half the measured."}, "notes": ["Local fields would lower the index and the absorption most for light polarised perpendicular to its layers. In our tests on four layered semiconductors, that index less the one within the layers was 0.2 to 0.6 too high, so a large birefringence may be half the real one, and a small one many times too small or of the wrong sign. If p, d or f levels of I form a band edge, spin–orbit coupling mixes them, which can brighten a weak or forbidden transition, though not one that parity forbids.", "The onsets share the error of HSE06's gap. In our tests on 150 semiconductors to which it gave 1 to 4 eV, HSE06 missed the measured gap by 0.3 eV on average, and was up to about 1 eV too narrow in ionic ones.", "Coordinates of k are in the reciprocal axes of the conventional cell.", "The remaining notes are on the crystal's structure and ground state.", "The gap in r²SCAN+rVV10 is typically 20 to 30% too narrow, by our tests."], "caution": "Some of these results are doubtful; see the notes after them.", "values": {"refractive_index_at_long_wavelengths": 2.17, "electronic_permittivity": 4.72, "refractive_index_at_589_nm": 2.26, "refractive_index_at_589_nm_by_polarisation": {"across c": 2.26, "along c": 2.25}, "birefringence_at_long_wavelengths": 0.007, "birefringence_at_589_nm": 0.008, "abbe_number": 19, "onset_of_direct_absorption_at_1_per_μm_eV": 4.08, "onset_above_band_gap_eV": 0.57, "onset_of_direct_absorption_at_10_per_μm_eV": 4.26, "direct_absorption_at_589_nm_per_μm": 0, "efficiency_of_an_ideal_solar_cell_0.5_μm_thick_by_direct_absorption_percent": 0.0}, "structure": {"cell": {"a": 4.272, "c": 11.628}, "sites": [["Ac", "2d", "1/3", "2/3", 0.154], ["H", "2c", 0, 0, 0.1353], ["H", "2d", "1/3", "2/3", 0.9367], ["I", "2d", "1/3", "2/3", 0.6485]], "relaxed_in": "r²SCAN+rVV10", "starting_structure": "a calculated one from the Alexandria database"}, "ground_state": {"method": "r²SCAN+rVV10", "program": "dft", "energy_above_hull_meV_per_atom": 0, "magnetic_order": "none"}, "notes_on_the_results": {"notes": ["Every transition is moved up by 0.44 eV, which makes the least direct gap 4.08 eV, as in HSE06. The band gap in HSE06 is 3.51 eV, and without phonons nothing is absorbed between the two.", "The transition across r²SCAN+rVV10's least direct gap, at a point near k = (0.07, 0.03, 0.08), is weak: its Kane energy 2|p|²/m is 0.55 eV, as a mean over polarisations (0.54 across c and 0.57 along c). The first transition at that point whose mean Kane energy is 1 eV or more lies 0.31 eV higher.", "Up to 11 eV, the mean ε₂, smoothed by 0.1 eV, has peaks of 5.4 at 5.0 eV and 8.7 at 6.7 eV.", "Spin–orbit coupling, which is left out, narrows the least direct gap by 0.09 eV, and may move the onsets by as much."]}, "run_times": {"this_property": ["HSE06 single point with band energies (8 atoms, 36 k-points, bands at 4 k-points): 18 s on 16 vCPUs (AMD EPYC).", "r²SCAN+rVV10 single point with independent-particle optics, 2 runs (8 atoms, 144 k-points): 26 s (1 k-point for the optics, 43 empty bands) and 2.9 min (59 empty bands, k·p interpolation between the k-points) on 4 vCPUs (AMD EPYC).", "Together these used 18 vCPU-minutes."]}}